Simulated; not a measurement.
{"formula": "Y3Rh2Ge7", "space_group": "Cmmm", "property": "optical response and colour of a metal", "method": {"name": "r²SCAN", "program": "dft", "known_error": "In our tests on 21 metals, its reflectance near 633 nm missed the measured one by 4 percentage points in the median, but by 19 to 28 in copper, TiN and AuAl₂, and in an earlier test by 38 in VN."}, "notes": ["The spectrum is that of independent particles, without local fields or spin–orbit coupling. The free electrons' damping isn't calculated, but taken as 0.1 eV. The transitions between bands are smeared by 0.1 eV, and their lifetimes, which would smooth peaks and dips, are left out.", "A reflectance is a flat surface's at normal incidence, and the colour is that of its mirror reflection in daylight. They and ε are means over polarisations. The film is free-standing and has that mean ε, and the sunlight is AM1.5G. The sphere is far smaller than the wavelength, and a value for a range is a mean over photon energy.", "The lowest plasmon is taken as the first energy at which ε₁ rises through zero with an ε₂ under 2, or under 5 if that zero is sharp. The strongest peak of energy loss can lie far higher. Over 8 eV ε₁ often grazes zero, so the plasmon can be many eV wide, and another zero could have counted. Its energy hasn't been tested against measurement."], "structure": {"cell": {"a": 4.27, "b": 25.621, "c": 4.241}, "sites": [["Y", "2a", 0, 0, 0], ["Y", "4j", 0, 0.317, 0.5], ["Rh", "4i", 0, 0.13, 0], ["Ge", "2c", 0.5, 0, 0.5], ["Ge", "4i", 0, 0.2232, 0], ["Ge", "4i", 0, 0.4147, 0], ["Ge", "4j", 0, 0.0848, 0.5]], "relaxed_in": "r²SCAN", "starting_structure": "a calculated one from the Alexandria database"}, "values": {"unscreened_plasma_energy_of_free_electrons_eV": 4.18, "least_unscreened_plasma_energy_over_polarisations_eV": 2.78, "polarisation_of_plasmon_and_onset": "along a", "lowest_plasmon_eV": 16.24, "interband_onset_eV": null, "reflectance_percent": {"450 nm": 57, "550 nm": 55, "633 nm": 57, "650 nm": 57}, "permittivity_at_633_nm": {"ε1": -0.5, "ε2": 24}, "interband_ε2": {"0.5 eV": 59, "0.75 eV": 42, "1 eV": 34, "1.25 eV": 25, "1.5 eV": 25, "2 eV": 23, "3 eV": 14, "5 eV": 9.3}, "plasmonic_quality_−ε1/ε2_at_633_nm": 0.02, "colour_CIELAB": {"L*": 79, "a*": 0, "b*": 0, "C*": 0}, "sunlight_absorbed_by_an_opaque_piece_percent": 40, "daylight_through_a_10_nm_film_percent": 20, "width_of_hyperbolic_range_eV": 0.0, "absorption_of_a_small_sphere_in_water_um2_per_um3": {"400 to 700 nm": 14, "700 to 1350 nm": 5.2}, "mean_interband_ε2_from_800_to_2500_nm": 35}, "ground_state": {"method": "r²SCAN", "program": "dft", "energy_above_hull_meV_per_atom": 70, "magnetic_order": "none"}, "notes_on_the_results": {"notes": ["The free electrons' plasma energy is 4.18 eV (4.9 along a, 2.8 along b and 4.5 along c). The plasmon is given for light polarised along a, where the crystal conducts best. With the transitions between bands, the lowest plasmon lies at 16.24 eV, where that polarisation's ε₁ rises through zero and ε₂, with the free electrons' part, is 0.49.", "For light polarised along a, the ε₂ of the transitions between bands is already over 1 at 0.3 eV, the lowest energy that is looked at, so no onset is given. A clear window, in which it stays under 1 just above the plasmon, is looked for only where the plasmon lies under 5 eV.", "At 633 nm, by axis, ε is −3.8 + 22i along a, 1.7 + 30i along b and 0.64 + 20i along c. Depending on the polarisation, it reflects 59% along a, 59% along b and 53% along c, a contrast of 6 points.", "The absorption of a small sphere of it in water has no strong, clear peak between 0.5 and 5 eV, but rises to 55 μm² per μm³ by 5 eV. The sphere's plasmon needs ε₁ near −3.5 and a small ε₂.", "From 0.51 eV to 2.53 eV, ε₁ is negative for one polarisation and positive for another. But to count as hyperbolic it has to be larger in size than ε₂ in both, and no such range is 0.05 eV wide. Within that stretch it comes nearest at 1.20 eV, where ε is −17 + 29i along a, 15 + 30i along b and −12 + 20i along c."]}, "run_times": {"this_property": ["r²SCAN single point with independent-particle optics (12 atoms, 256 k-points, 128-point k-mesh for the optics, 177 bands, k·p interpolation between the k-points): 2.8 min on 4 vCPUs (Intel Xeon)."]}}